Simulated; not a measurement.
{"formula": "Na2CaHgSb2", "space_group": "Pmc2_1", "property": "spin–orbit splittings at the band edges", "method": {"name": "r²SCAN with spin–orbit coupling", "program": "dft", "known_error": "In our tests on 11 semiconductors with no atom heavier than tellurium, r²SCAN's split-off energies were typically 5% under the measured ones (in Carrier and Wei, arXiv:cond-mat/0403409), while its gaps are usually too narrow, and its spin splittings have had only one test against measurement (Sakano et al., arXiv:1205.3005)."}, "notes": ["The bands, and so the gap, were made self-consistent with spin–orbit coupling, with no atom moved.", "Coordinates of k are in the reciprocal axes of the conventional cell.", "The remaining notes are on the crystal's structure and ground state.", "The ground state's two gaps alone don't show whether spin–orbit coupling has inverted the bands.", "With spin–orbit coupling a gap in r²SCAN+rVV10 is usually too narrow, unless the bands are inverted, so it needn't be nearer the real one than the gap without."], "caution": "Some of these results are doubtful; see the notes after them.", "values": {"r²SCAN_gap_without_the_coupling_eV": 0.28, "r²SCAN_gap_with_the_coupling_eV": 0.18, "valence_top_at": "near k = (0.01, 0, 0)", "conduction_bottom_at": "near k = (0, 0.02, 0)", "valence_spin_splitting_meV": 44, "valence_spin_splitting_coefficient_α_eV_Å": 1.6, "conduction_spin_splitting_meV": 20, "conduction_spin_splitting_coefficient_α_eV_Å": 0.93}, "structure": {"cell": {"a": 4.638, "b": 9.068, "c": 7.805}, "sites": [["Na", "2a", 0, 0.1727, 0], ["Na", "2b", 0.5, 0.076, 0.3187], ["Ca", "2a", 0, 0.4454, 0.378], ["Hg", "2b", 0.5, 0.3083, 0.7218], ["Sb", "2a", 0, 0.1544, 0.602], ["Sb", "2b", 0.5, 0.3802, 0.0962]], "relaxed_in": "r²SCAN+rVV10", "starting_structure": "a calculated one from the Alexandria database"}, "ground_state": {"method": "r²SCAN+rVV10", "program": "dft", "energy_above_hull_meV_per_atom": 0, "magnetic_order": "none"}, "notes_on_the_results": {"notes": ["In so narrow a gap the coupling may have inverted the bands, which this calculation doesn't check.", "Without the coupling, neither edge is a threefold level that lies clear of the other bands, so no split-off energy is given.", "Spins at the valence edge: the band's two branches lie 44 meV apart. The edge lies 0.014 Å⁻¹ from Γ, where time reversal makes them meet, and 8.4 meV higher than the band there. Near Γ they part by 2αk, with a linear coefficient α of 1.65 eV Å along [1 0 0], 0.19 along [0 1 0], and next to nothing at right angles to both. The spins keep mostly to one axis, along [0 1 0]. Their component along it makes up 100% of their squared length, with each direction of k weighted by its splitting squared. Rashba's pattern makes up 55% of the spins' squared length, with the same weights.", "Spins at the conduction edge: the band's two branches lie 20 meV apart. The edge lies 0.014 Å⁻¹ from Γ, where time reversal makes them meet, and 5.0 meV lower than the band there. Near Γ they part by 2αk, with a linear coefficient α of 0.93 eV Å along [1 0 0], 0.71 along [0 1 0], and next to nothing at right angles to both. The edge's offset is partly in a direction with less splitting, and parts the levels only as 0.011 Å⁻¹ would at the largest α. The spins circle round the point at right angles to k, in Rashba's pattern. Their component along any one axis makes up at most 63% of their squared length, with each direction of k weighted by its splitting squared. Rashba's pattern makes up 98% of the spins' squared length, with the same weights.", "The remaining notes are on the crystal's structure and ground state.", "In r²SCAN+rVV10, a gap as narrow as this crystal's is often half the real one, or less."]}, "run_times": {"this_property": ["r²SCAN single point, 2 runs (12 atoms): 18 s (45 k-points) and 36 s (112 k-points) on 4 vCPUs (Intel Xeon).", "r²SCAN single point with band energies (12 atoms, 72 k-points, bands at 102 k-points): 11 s on 16 vCPUs (AMD EPYC).", "r²SCAN single point with band energies (12 atoms, 72 k-points, bands at 8 k-points): 33 s on 4 vCPUs (Intel Xeon).", "r²SCAN+SOC single point with band energies (12 atoms, 54 k-points, with a search for the band edges over many further k-points): 2.8 min on 16 vCPUs (Intel Xeon).", "Together these used 54 vCPU-minutes."]}}